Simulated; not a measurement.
{"formula": "ThCu5Sn", "space_group": "Pnma", "property": "plasma frequency and Fermi velocity", "method": {"name": "r²SCAN", "program": "The DFT code and BoltzTraP2 26.3.1", "known_error": "In our tests on 28 metals, its plasma frequencies missed the measured ones by 13% in the median and were mostly too high, most of all in the magnets Fe and FeSn, at 1.7 and 2.6 times the measured."}, "notes": ["BoltzTraP2 interpolated the bands from 1482 irreducible k-points. The sums over the Fermi surface are at 300 K, without spin–orbit coupling. The plasma frequency is Drude's, unscreened. All electrons are taken to have one mean free path λ, which isn't calculated. Correlations that make electrons heavier are left out."], "values": {"plasma_frequency_eV": 2.11, "rms_fermi_velocity_1e5_m_per_s": 3.04, "resistivity_times_mean_free_path_1e-16_ohm_m2": 36.6, "lowest_plasma_frequency_eV": 1.55, "highest_plasma_frequency_eV": 2.41, "resistivity_times_mean_free_path_along_best_axis_1e-16_ohm_m2": 29.8, "resistivity_times_mean_free_path_along_worst_axis_1e-16_ohm_m2": 59.8}, "structure": {"cell": {"a": 8.295, "b": 5.062, "c": 10.567}, "sites": [["Th", "4c", 0.2495, 0.25, 0.0566], ["Cu", "4c", 0.0688, 0.25, 0.6073], ["Cu", "4c", 0.3216, 0.25, 0.7449], ["Cu", "4c", 0.42, 0.25, 0.5184], ["Cu", "8d", 0.0727, 0.5014, 0.8133], ["Sn", "4c", 0.1351, 0.25, 0.3587]], "relaxed_in": "r²SCAN", "starting_structure": "a calculated one from the Materials Project"}, "ground_state": {"method": "r²SCAN", "program": "dft", "energy_above_hull_meV_per_atom": 3, "magnetic_order": "none"}, "notes_on_the_results": {"notes": ["The plasma frequency is 2.41 eV along b, 2.26 along a and 1.55 along c, with a root mean square of 2.11. On their own k-mesh, these sums have 0.29 states per eV and atom at the Fermi level.", "The resistivity times λ is 29.8 × 10⁻¹⁶ Ω m² along b, 31.5 along a and 59.8 along c, with a harmonic mean of 36.6."]}, "run_times": {"this_property": ["r²SCAN single point with band energies, 14 runs (28 atoms, 108 k-points): from 20 s (bands at 40 k-points) to 4.0 min (bands at 320 k-points) on 16 vCPUs, summing to 28 min.", "BoltzTraP2, band interpolation and Boltzmann transport, 5 runs (28 atoms, 10 bands): from 3 s (40 irreducible k-points) to 13 s (1,482 irreducible k-points) on 4 vCPUs (AMD EPYC), summing to 28 s.", "Together these used 7.6 vCPU-hours."]}}